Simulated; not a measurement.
{"formula": "YMg3Rh", "space_group": "P2_1/m", "property": "orbital make-up of the electronic states", "method": {"name": "r²SCAN, with Löwdin's projections of the states", "program": "our DFT code", "known_error": "In our tests on 61 crystals, our DFT code and VASP agreed within 0.05 eV on a centre and 1 point on a share nine times in ten, but another choice of orbitals often changes a share by 10 to 60% of itself, and typically moves a centre by 0.1 eV, or by 0.3 for an early metal's d and 0.7 for a metal's p."}, "notes": ["Our DFT code projects the states on free atoms' orbitals, made orthogonal by Löwdin's method, and our own script averages over energy, so counts and shares are approximate.", "A shell's centre is the mean energy of the middle 80% of its filled states, over all its element's atoms, and its marks are the means around their 10% and 90% points. Its count includes its share of the bonds, so a formally empty shell has one too.", "Energies are from the Fermi level, and states are counted down to −12 eV, or −17 for Y 4d. A shell may have gaps between its marks, so its centre is a mean and needn't be a level. Weight in a distant band can pull a mark far out, and the centre too.", "Densities of states are of both spins, and are converged to about 5%, except beside narrow peaks and in dips. Those at the Fermi level are averaged over about 0.1 eV, so beside a steep edge they take in its tail.", "The d shell of Y is wide enough to take in part of the neighbours' states, so its weight in the filled states and at the Fermi level can be too high."], "caution": "Some of these results are doubtful; see the notes after them.", "values": {"filled_shells": {"Y 4d": {"electrons_per_atom": 2.4, "centre_eV": -1.94, "lower_mark_eV": -3.6, "upper_mark_eV": -0.3}, "Rh 4d": {"electrons_per_atom": 8.7, "centre_eV": -2.31, "lower_mark_eV": -3.2, "upper_mark_eV": -1.3}}, "states_at_the_fermi_level_per_eV_per_atom": 0.43, "mean_states_per_eV_per_atom_in_ranges_from_the_fermi_level": {"−1.5 to 0 eV": 0.53, "−0.3 to 0 eV": 0.5, "0 to 0.3 eV": 0.4, "0 to 1.5 eV": 0.48}, "shares_at_the_fermi_level_percent": {"Y 4d": 31, "Rh 4d": 13, "the rest": 56}, "states_at_the_fermi_level_per_eV_per_atom_of_its_element": {"Y 4d": 0.68, "Rh 4d": 0.28}}, "structure": {"cell": {"a": 5.331, "b": 5.862, "c": 7.014, "beta": 95.24}, "sites": [["Y", "2e", 0.1282, 0.25, 0.4023], ["Mg", "2e", -0.0781, 0.25, 0.8918], ["Mg", "4f", 0.4098, 0.5005, 0.7891], ["Rh", "2e", 0.6562, 0.25, 0.5344]], "relaxed_in": "r²SCAN", "starting_structure": "a calculated one from the Alexandria database"}, "ground_state": {"method": "r²SCAN", "program": "our DFT code", "energy_above_hull_meV_per_atom": 20, "magnetic_order": "none"}, "notes_on_the_results": {"notes": ["Within 1.5 eV of the Fermi level the density of states, per eV and atom and averaged over about 0.1 eV, is highest (0.61) at the lower end of that range. Within 1.5 eV of the Fermi level it is lowest (0.38) at +0.35 eV.", "The rest of the states lies in shells that aren't named, such as most elements' outer s, or in no orbital, as between the atoms. At the Fermi level it is so large that the named shells are a poor description. Most metals' empty p shells aren't projected on, so their neighbours' counts and shares take in part of that weight.", "The remaining notes are on the crystal's structure and ground state.", "The crystal's relaxation moved far from the starting structure."]}, "run_times": {"this_property": ["Our DFT code, r²SCAN single point with density of states (10 atoms, 210 k-points, 1,430-point k-mesh for the density of states): 30 s on 16 vCPUs (AMD EPYC)."]}}